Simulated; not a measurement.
{"formula": "UFe3B2", "space_group": "P6/mmm", "property": "Raman spectrum", "method": {"name": "harmonic modes at Γ, from force constants by displacements in r²SCAN", "program": "The DFT code, with our own scripts for the modes and their symmetries", "known_error": "In our tests on 8 metals, half of 23 measured Raman lines were met within 2.1%, but three were 13 to 15% off."}, "notes": ["Only a few kinds of bond are examined in naming a mode's motion, so it may also stretch others.", "The lines' areas aren't calculated.", "Scattering by magnons is left out.", "The k-points can move a metal's low modes far: in our tests a denser mesh raised one by half in one metal, and made a large imaginary one real in another.", "The vibrations are calculated without spin–orbit coupling, which can shift them with such heavy atoms.", "The remaining notes are on the crystal's structure and ground state.", "r²SCAN puts the magnetic metals Cr, Fe and Co too low in energy beside many of their compounds, so one that has been made can seem unstable, most of all where that element is among its competing phases.", "A partly filled 5f shell has several states in r²SCAN, and a calculation can end in one that is up to 0.1 eV per atom above the lowest, with another gap and another ranking of the magnetic orders. In our tests, r²SCAN's volumes for metals with moments on uranium ran from 4% too small to 7% too large.", "DFT can miss strong correlation in the 5f bands of uranium, so the real states at the Fermi level may be quite different.", "r²SCAN can give a metal moments that are too large, or that the real one lacks, and can choose the wrong order."], "caution": "Some of these results are doubtful; see the notes after them.", "structure": {"cell": {"a": 5.016, "c": 2.997}, "sites": [["U", "1a", 0, 0, 0], ["Fe", "3g", 0.5, 0, 0.5], ["B", "2c", "1/3", "2/3", 0]], "relaxed_in": "r²SCAN", "starting_structure": "a measured one from the Crystallography Open Database"}, "values": {"lines_allowed_by_symmetry": 1, "strongest_line_cm-1": 512, "strongest_line_percent_of_area": null, "strongest_line_efficiency_1e-9_per_cm_per_sr": null, "total_efficiency_1e-9_per_cm_per_sr": null, "lines": [{"frequency_cm-1": 512, "symmetry": "E2g", "kinetic_energy_and_motion": "B 100%; stretches Fe–B"}], "optical_modes_by_where_symmetry_allows_them": {"Raman": "E2g", "infrared": "2A2u + 3E1u", "neither Raman nor infrared": "B1g + B1u + B2u + E2u"}}, "ground_state": {"method": "r²SCAN", "program": "dft", "energy_above_hull_meV_per_atom": 60, "magnetic_order": "ferrimagnetic"}, "notes_on_the_results": {"notes": ["In r²SCAN the crystal has no gap, so any laser would be in resonance.", "A separate calculation of its harmonic spectrum, by frozen waves, found no imaginary mode at its own wavevectors.", "The remaining notes are on the crystal's structure and ground state.", "The ground state's moments on uranium are the spins alone, without the orbital moments that spin–orbit coupling brings. The real moments on uranium, and their order, may be quite different, and in many such metals they vanish."]}, "run_times": {"this_property": ["r²SCAN finite-difference Γ-point phonons with their ground state (6 atoms, 1,700 k-points, spin-polarised): 3.1 min on 16 vCPUs (Intel Xeon)."]}}